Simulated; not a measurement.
{"formula": "BeCl2", "space_group": "Ibam", "property": "relaxed structure and ground state", "method": {"name": "r²SCAN", "program": "dft", "in_general": "The crystal is relaxed with density functional theory in a plane-wave PAW code, using r²SCAN, a meta-GGA functional, with spin. DFT starts from a learned potential's guess (PET-MAD or PET-OMat) where that lies near the starting structure, and from the starting structure too where the guess goes far. A few collinear magnetic orders are tried wherever a moment survives, and the relaxation keeps the starting symmetry unless such an order lowers it. All this is at 0 K, for perfectly ordered crystals, without zero-point energy, spin–orbit coupling, a Hubbard U or long-range dispersion forces."}, "values": {"volume_Å3_per_atom": 23.7, "density_g_per_cm3": 1.87, "formation_energy_eV_per_atom": -1.642, "cohesive_energy_eV_per_atom": 3.77, "band_gap_eV": 7.2, "least_direct_gap_eV": 7.49, "magnetic_order": "none"}, "structure": {"cell": {"a": 5.402, "b": 10.069, "c": 5.229}, "sites": [["Be", "4a", 0, 0, 0.25], ["Cl", "8j", 0.203, 0.1091, 0]], "relaxed_in": "r²SCAN", "starting_structure": "a measured one from the Crystallography Open Database", "before_relaxation": {"space_group": "Ibam", "cell": {"a": 5.285, "b": 9.807, "c": 5.227}, "sites": [["Be", "4a", 0, 0, 0.25], ["Cl", "8j", 0.207, 0.1117, 0]]}}, "measured": ["Measured at an unlisted temperature: a = 5.285 Å, b = 9.807 Å and c = 5.227 Å (Zhurnal Neorganicheskoi Khimii 45, 1619, 2000; COD 1526848). The relaxed volume is 5.0% larger. In the measured cell, the relaxed fractional coordinates put every atom within 0.04 Å of its measured place."], "notes_on_the_results": {"notes": ["Relaxed BeCl₂: space group Ibam, 6 atoms in the primitive cell, 23.70 Å³ per atom, 1.87 g/cm³", "Neighbours: Be has 4 Cl at 2.03 Å [BeCl₄ tetrahedron, angles 100 to 115°]. Cl has 2 Be at 2.03 Å (80° apart). The shortest Be–Be distance is 2.61 Å.", "The strongest bonds, judged by their lengths, form chains, and the shortest contact between those is Cl–Cl at 3.89 Å.", "Formation energy: −1.642 eV per atom, from hcp Be (space group P6_3/mmc) and Cl₂ molecules.", "Cohesive energy: 3.77 eV per atom, from free atoms. The elements' own are Be 3.80, Cl 1.30. The calculated values leave out spin–orbit coupling.", "Magnetism: no moments survive from a start with parallel spins.", "Band gap (r²SCAN): 7.20 eV, indirect, from a point near k = (0.53, 0, 0) to Γ. The least direct gap is 7.49 eV, at Γ. Here k is in the reciprocal axes of the conventional cell."]}, "run_times": {"this_calculation": ["r²SCAN single point (6 atoms, 72 k-points, spin-polarised): 10 s on 4 vCPUs (Intel Xeon).", "r²SCAN relaxation, 2 runs (6 atoms): 8 s (245 k-points, 2 steps) and 9 s (72 k-points, 7 steps) on 4 vCPUs (AMD EPYC).", "r²SCAN single point with band energies, 2 runs (6 atoms, 72 k-points): 5 s (bands at 11 k-points) and 8 s (bands at 96 k-points) on 4 vCPUs (AMD EPYC).", "Together these used 2.7 vCPU-minutes."]}}